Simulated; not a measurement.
{"formula": "YPtIn5", "space_group": "P4/mmm", "property": "relaxed structure and formation energy", "method": {"name": "r²SCAN", "program": "dft", "known_error": "On alloys and other crystals with few anions or none in our tests, it missed measured formation enthalpies by 0.05 eV per atom and volumes by 1.5% on average. Its competing phases and elements may have used one too. Put on one zero, their energies agreed within 0.13 meV per atom in nine of ten, but about one magnetic run in fifty ended in another state."}, "notes": ["A learned potential took the relaxation's first steps, and DFT finished it. No distortion of lower symmetry was looked for, except any that an order of spins or orbitals brings, so the crystal may be unstable against one.", "The values with spin–orbit coupling rest on a further run, with no atom moved. All the others leave it out.", "The hull is built from a list of measured and predicted phases of these elements, in the same method. Most of those were relaxed by a learned potential and then loosely by DFT, which in a few left the potential's cell as it was.", "In our tests the cohesive energies of 22 transition metals missed by 0.4 eV per atom on average, and a compound carries its elements' errors in proportion.", "The states at the Fermi level are averaged over about 0.1 eV.", "A label such as In1 counts that element's sites, in the structure's order.", "The formation energy is relative to hcp Y (ferromagnetic in r²SCAN, unlike the real metal; the moments lower it by about 40 meV per atom), fcc Pt and tetragonal In.", "Our list of phases has no other structure of this formula, so none was compared."], "values": {"formation_energy_eV_per_atom": -0.546, "energy_above_hull_meV_per_atom": 25, "cohesive_energy_eV_per_atom": 3.66, "band_gap_eV": 0.0, "states_at_fermi_level_per_eV_per_atom": 0.38, "unenhanced_sommerfeld_coefficient_mJ_per_K2_per_mol_of_atoms": 0.89, "density_g_per_cm3": 8.72, "volume_Å3_per_atom": 23.34, "magnetic_order": "none", "formation_energy_with_spin_orbit_eV_per_atom": -0.541, "band_gap_with_spin_orbit_eV": 0.0, "states_at_fermi_level_with_spin_orbit_per_eV_per_atom": 0.38, "dimensions_of_bonding": 3, "is_polar": false, "nearest_neighbours_Å": {"Pt–In": 2.79, "In–In": 3.03, "Y–In": 3.22}, "neighbours": {"Y": "12 In (8 at 3.22 and 4 at 3.31 Å)", "Pt": "8 In at 2.79 Å [cube]", "In1": "8 In at 3.22 Å and 4 Y at 3.31 Å [cuboctahedron]", "In2": "2 Pt at 2.79 Å, 7 In (1 at 3.03, 2 at 3.22 and 4 at 3.31 Å) and 2 Y at 3.22 Å"}, "shortest_distances_of_other_pairs_Å": {"Y–Pt": 3.72}, "lowest_mixture_of_other_formulas": [{"formula": "YPt2In7", "space_group": "I4/mmm", "share_of_atoms": 0.714, "formation_energy_eV_per_atom": -0.588, "structure_is_by_analogy": true}, {"formula": "YIn3", "space_group": "Pm-3m", "share_of_atoms": 0.286, "formation_energy_eV_per_atom": -0.528, "structure_is_from": "the Materials Project"}], "energy_above_that_mixture_meV_per_atom": 25}, "structure": {"cell": {"a": 4.685, "c": 7.443}, "sites": [["Y", "1a", 0, 0, 0], ["Pt", "1b", 0, 0, 0.5], ["In", "1c", 0.5, 0.5, 0], ["In", "4i", 0, 0.5, 0.2967]], "relaxed_in": "r²SCAN", "before_relaxation": {"source": "a calculated one from the Open Quantum Materials Database", "space_group": "P4/mmm", "cell": {"a": 4.705, "c": 7.472}, "sites": [["Y", "1a", 0, 0, 0], ["Pt", "1b", 0, 0, 0.5], ["In", "1c", 0.5, 0.5, 0], ["In", "4i", 0, 0.5, 0.2951]]}}, "notes_on_the_results": {"notes": ["The relaxed crystal is itself among the listed phases, one from OQMD.", "No moments survive from a start with parallel spins."]}, "run_times": {"relaxation_and_ground_state": ["The learned potential PET-MAD, first guess at the structure, which DFT may not use (7 atoms): 11 s on 4 vCPUs (AMD EPYC).", "r²SCAN single point, 4 runs (7 atoms): from 8 s (192 k-points, light settings) to 13 s (576 k-points) on 4 vCPUs (AMD EPYC), summing to 42 s.", "r²SCAN relaxation (7 atoms, 256 k-points, 5 steps): 19 s on 4 vCPUs (AMD EPYC).", "r²SCAN single point with band energies (7 atoms, 294 k-points, bands at 138 k-points): 21 s on 4 vCPUs (AMD EPYC).", "r²SCAN single point with density of states (7 atoms, 108 k-points, 864-point k-mesh for the density of states): 13 s on 4 vCPUs (AMD EPYC).", "r²SCAN+SOC single point with density of states (7 atoms, 108 k-points, 864-point k-mesh for the density of states): 17 s on 16 vCPUs (AMD EPYC).", "Together these used 12 vCPU-minutes."]}}